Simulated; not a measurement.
{"formula": "RhPt3In2", "space_group": "Pmc2_1", "property": "electric field gradients and quadrupole couplings", "method": {"name": "r²SCAN", "program": "dft", "known_error": "These runs use's own PAW data, which differ from the ground state's."}, "notes": ["The gradients are for atoms at rest. Vzz is the tensor's principal value of largest size. A coupling is the size of eQVzz/h, for the isotope's tabulated quadrupole moment Q (Stone, IAEA, INDC(NDS)-0833, 2021). A site's number counts its element's sites in the structure's order.", "Spin–orbit coupling is left out, which can move the gradients at and beside Pt and In. In our tests it moved some heavy elements' by next to nothing, and Bi's in Bi₂Se₃ by over half.", "At Rh, In1 and In2, a coarser mesh of k-points may change the gradient by up to a quarter, or by 0.04 × 10²¹ V/m² where it is small."], "structure": {"cell": {"a": 4.091, "b": 8.392, "c": 5.747}, "sites": [["Rh", "2a", 0, 0.0163, 0], ["Pt", "2a", 0, 0.3256, 0.452], ["Pt", "2b", 0.5, 0.1704, 0.7253], ["Pt", "2b", 0.5, 0.488, 0.1838], ["In", "2a", 0, 0.3426, 0.9346], ["In", "2b", 0.5, 0.1507, 0.247]], "relaxed_in": "r²SCAN", "starting_structure": "a calculated one from the Alexandria database"}, "values": {"sites": {"Rh": {"Vzz_1e21_V_per_m2": -3.69, "asymmetry": 0.29}, "Pt1": {"Vzz_1e21_V_per_m2": 11.1, "asymmetry": 0.32, "Vzz_axis": "at 30° to its shortest bond (to In)"}, "Pt2": {"Vzz_1e21_V_per_m2": 12.3, "asymmetry": 0.02, "Vzz_axis": "at 60° to its shortest bond (to In)"}, "Pt3": {"Vzz_1e21_V_per_m2": -11.9, "asymmetry": 0.43, "Vzz_axis": "at 74° to its shortest bond (to In)"}, "In1": {"Vzz_1e21_V_per_m2": -6.53, "asymmetry": 0.76, "isotope": "115In", "quadrupole_coupling_size_MHz": 122, "highest_NQR_line_MHz": 19.4}, "In2": {"Vzz_1e21_V_per_m2": 7.33, "asymmetry": 0.5, "isotope": "115In", "quadrupole_coupling_size_MHz": 137, "highest_NQR_line_MHz": 22.3}}}, "ground_state": {"method": "r²SCAN", "program": "dft", "energy_above_hull_meV_per_atom": 66, "magnetic_order": "none"}, "notes_on_the_results": {"notes": ["By Löwdin's projections in the DFT code, Pt1's d orbitals hold 9.09 electrons, and dxy + dx²−y² − (dxz + dyz)/2 − dz² is −0.03, with z along the axis of Vzz; Pt2's d orbitals hold 9.06 electrons, and dxy + dx²−y² − (dxz + dyz)/2 − dz² is −0.03, with z along the axis of Vzz; Pt3's d orbitals hold 9.10 electrons, and dxy + dx²−y² − (dxz + dyz)/2 − dz² is +0.01, with z along the axis of Vzz. These counts move charge from anions to cations, so they compare only between sites with like neighbours, and to about 0.03 electron. A positive imbalance makes Vzz more positive, but uneven p orbitals, which aren't counted, often outweigh it.", "The gradient at Pt1, Pt2 and Pt3 is what is left of large parts that cancel.", "We haven't compared a gradient at Pt1, Pt2 and Pt3 with measurement, so the known error doesn't cover it."]}, "run_times": {"this_property": ["r²SCAN single point with electric field gradients (12 atoms, 972 k-points): 2.8 min on 4 vCPUs (Intel Xeon).", "r²SCAN single point with electric field gradients on a coarser k-mesh as a check (12 atoms, 432 k-points): 45 s on 4 vCPUs (Intel Xeon).", "r²SCAN single point (12 atoms, 432 k-points): 2.2 min on 4 vCPUs (Intel Xeon).", "Together these used 23 vCPU-minutes."]}}